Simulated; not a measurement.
{"title": "CCl₄ breaking its C–Cl bond, on bare θ-TaN(0001), ending in Ta", "sort": "an etchant's dissociation", "process": "chemical etching, by neutral molecules or atoms in a vacuum, with no ions, light or solvent", "equation": "the surface + CCl₄(g) → CCl (on 3 Ta) + 3 Cl (each on 3 Ta)", "notation": "A star marks an atom that is bound to the rest of the solid, a dot a dangling bond, and (g) one molecule or atom in the gas.", "surface": "bare θ-TaN(0001), ending in Ta.", "molecules": ["CCl₄, carbon tetrachloride"], "series": [{"series": "A molecule breaks one of its bonds on a bare surface (the surface: bare θ-TaN(0001), ending in Ta)", "what_changes": "the etchant", "here": "CCl₄"}, {"series": "A molecule breaks one of its bonds on a bare surface (the etchant: CCl₄)", "what_changes": "the surface and its site", "here": "bare θ-TaN(0001), ending in Ta"}], "method": {"slab": "The slab was cut from the bulk crystal, with 7 atomic layers, and Ta outermost on both sides. The lowest 3 are held at the bulk's places. For this record DFT relaxed all but the 36 held atoms of the slab's 84 (Ta₄₈N₃₆), in a periodic cell of 10.15 by 10.15 Å at 120° (0.89 nm²) that is 27.5 Å high.", "dft": "Plane-wave PAW DFT, with a cutoff of 510 eV (around which the plane waves fade out), a 3×3 mesh of k-points shifted from Γ by 0.5 and 0.5 of a step, Gaussian smearing of 0.2 eV and a dipole correction. Each gas is one molecule in a box, at the same cutoff. Structures were converged on r²SCAN+rVV10's own forces, to 0.03 eV/Å unless a doubt says otherwise, by our optimiser, in which a learned potential only chooses the next point. Each energy is then a single point with a search for lower electronic states, magnetic ones included. The values in rev-vdW-DF2 and RPBE are such single points on r²SCAN+rVV10's structures, and not those methods' own minima or saddles. RPBE has no dispersion term, so can put a state that dispersion binds, as it does a large adsorbed molecule, far too high.", "search": "Paths were searched with the potential PET-MAD (PET-MAD-S 1.6, learned from r²SCAN without spin), with D3(BJ) added. From 2 choices of reacting atoms it relaxed 80 poses with the bonds half made, tried to climb from 0 of them to saddles, and drove the bonds from 10 other starts, and found 10 paths, repeats included. The choices were of these sorts: with only Cl drawn to Ta; with Cl drawn to Ta and C to Ta. One of the lowest paths was then tried in DFT. A lower path, or another reaction altogether, may exist. Any barrier between the gas and the path's start wasn't searched for in DFT. Beside those counts, a second search from 20 new starts, with another learned potential, offered DFT no further path. The lowest product was sought from poses of the whole gas, and then by 869 relaxations in another learned potential, with the fragments set down at random sites or as in like cases' products. DFT relaxed 1 of the forms that those searches gave. The times that are listed leave out those searches' runs on the potentials.", "zero_point_terms": "They are harmonic, from the vibrations of 12 atoms at and around the reacting bonds, with all the others held."}, "known_errors": ["This sort of step hasn't been checked against measurements. Where 17 saddles from the same search were set against experiments, mostly for small molecules on silicon and metals, r²SCAN+rVV10's energy from the gas was off by 0.38 eV on average (70% of their mean size), and too low in 16. In a related check of 14 measured bonds of H, O, Cl and I atoms to metals, r²SCAN+rVV10 overbound by a mean 12% (28% in the four with a halogen), where RPBE erred by 5%.", "In a random 44 steps with a whole barrier, a harder search from another seed moved that by a mean 0.04 eV (3%), and lowered no highest saddle by over 0.05 eV, but in two it found only a barrier 0.3 or 0.5 eV (5 or 48%) higher. Of eight with a partial or stray path, it lowered one by 1.05 eV (75% of those barriers' mean). Of 11 with no barrier, it gave a saddle in one. ", "Energies are electronic ones, extrapolated to no smearing, with no zero-point, thermal or entropy terms and no spin–orbit coupling. They hold for this slab and coverage, and the slab's size wasn't varied for this case."], "doubts": ["Some of these results are doubtful; see the notes after them."], "reacting_bonds": {"mechanism_searched": "One C–Cl bond parts. The halves were drawn towards open atoms of the surface, but are free to end anywhere, or to part further.", "site_and_mechanism": "with Cl drawn to Ta and C to Ta", "bonds_to_break": ["Cl86–C85"], "pairs_that_the_search_drew_together": ["Ta73–Cl86", "Ta74–C85"]}, "outcome": "No barrier was found along this path. DFT followed it downhill to the reacted state. It starts 0.35 eV below the reactants apart, with the gas's nearest atom 3.8 Å from one of the surface's. A separate search gave no usable product with just one of the gas's bonds parted.", "values": [{"quantity": "barrier from the path's start to its end", "definition": "No saddle was found, in r²SCAN+rVV10. The other methods didn't test that.", "eV": {"r²SCAN+rVV10": 0.0}}, {"quantity": "reaction energy", "definition": "The energy of the path's end less that of the reactants apart. It's negative where the step releases energy. The product is the minimum in which this path ends, and may not be the lowest.", "eV": {"r²SCAN+rVV10": -12.22, "rev-vdW-DF2": -11.12, "RPBE": -9.09}, "agreement": "The slab's 2 methods with dispersion agree on the sign, and span 1.10 eV, or 9% of r²SCAN+rVV10's value. RPBE, without dispersion, has the same sign as r²SCAN+rVV10.", "zero_point_term_to_add_eV": {"r²SCAN+rVV10": 0.02}}], "notes": ["A separate search over sites and conformers found no product of this equation alone that lies more than 0.05 eV below this path's."], "states": {"about": "All of these are r²SCAN+rVV10's, unless a key names another method. An atom's number is its place in the cell, and a bonded neighbour is any atom within about 1.3 times the sum of the covalent radii, which at a saddle can be a mere contact. Energies count from the surface before the step, with any arriving gas far away. Where a molecule has no bound empty level, its LUMO is a state of its box. A d band's centre is taken from 10 eV below the Fermi level to 5 eV above. The dipole is the whole cell's, and is positive where its positive end is on top.", "in_order": [{"state": "the surface before the step", "is": "a minimum", "bonded_neighbours_Å": {"Ta73": "N61 2.24, N70 2.24, N72 2.24", "Ta74": "N71 2.24, N61 2.24, N62 2.24"}, "bader_charges_e": {"Ta73": 0.79, "Ta74": 0.79}, "work_function_eV": 5.23, "d_band_centres_from_the_fermi_level_eV": {"Ta73": 0.51, "Ta74": 0.51}, "dipole_e_Å": 0.01}, {"state": "the arriving gas", "is": "a molecule of CCl₄", "lengths_Å": {"Cl86–C85": 1.77}, "bonded_neighbours_Å": {"C85": "Cl87 1.77, Cl88 1.77, Cl86 1.77, Cl89 1.77", "Cl86": "C85 1.77"}, "bader_charges_e": {"C85": 0.54, "Cl86": -0.13}, "homo_lumo_gap_eV": {"r²SCAN+rVV10": 5.31}}, {"state": "the path's start", "is": "no minimum, but the point from which DFT's free relaxation began, as the potential's search placed it", "energy_eV": -0.35, "lengths_Å": {"Cl86–C85": 1.78, "Ta73–Cl86": 4.16, "Ta74–C85": 4.81}}, {"state": "the path's end", "is": "a minimum", "energy_eV": -12.22, "lengths_Å": {"Cl86–C85": 3.05, "Ta73–Cl86": 2.53, "Ta74–C85": 2.08}, "bonded_neighbours_Å": {"Ta73": "N72 2.19, N61 2.23, N70 2.28, Cl86 2.53", "Ta74": "C85 2.08, N71 2.26, N61 2.26, N62 2.27", "C85": "Cl88 1.75, Ta74 2.08, Ta83 2.17, Ta75 2.21", "Cl86": "Ta82 2.47, Ta73 2.53, Ta83 2.56"}, "bader_charges_e": {"Ta73": 1.03, "Ta74": 1.16, "C85": -1.0, "Cl86": -0.67, "sum over the atoms from the gas": -3.27}, "work_function_eV": 4.85, "dipole_e_Å": 0.19, "other_bonds_since_the_reactants": "Ta75–C85, Ta75–Cl87, Ta75–Cl89, Ta76–Cl87, Ta78–Cl87, Ta80–Cl89, Ta82–Cl86, Ta83–C85 and 2 more formed, and C85–Cl87 and C85–Cl89 parted"}]}, "structures": {"about": "Positions in Å of the reacting groups and the atoms that hold them, with the vacuum along +z. The minima and saddles are r²SCAN+rVV10's. The slab is periodic in its plane, so two bonded atoms may be printed a cell apart.", "the path's start": "N61 -1.69 5.86 13.18; N62 -1.69 8.79 13.18; N70 -4.23 4.39 13.18; N71 -4.23 7.32 13.18; N72 -1.69 2.93 13.18; Ta73 -2.53 4.39 14.65; Ta74 -2.53 7.32 14.66; Ta75 -5.07 8.79 14.65; Ta76 0.00 2.93 14.65; Ta78 -2.53 10.25 14.65; Ta80 2.54 7.32 14.65; Ta82 -5.08 2.93 14.65; Ta83 -5.07 5.86 14.65; Ta84 -2.54 1.46 14.65; C85 -2.76 7.35 19.47; Cl86 -1.92 6.30 18.29; Cl87 -1.98 8.93 19.50; Cl88 -2.69 6.60 21.07; Cl89 -4.45 7.53 18.96", "the path's end": "N61 -1.68 5.84 13.17; N62 -1.67 8.81 13.16; N70 -4.23 4.39 13.21; N71 -4.23 7.32 13.23; N72 -1.69 2.94 13.19; Ta73 -2.47 4.38 14.65; Ta74 -2.49 7.33 14.67; Ta75 -5.06 8.77 14.71; Ta76 -0.02 2.99 14.64; Ta78 -2.47 10.27 14.63; Ta80 2.51 7.27 14.62; Ta82 -5.10 2.87 14.63; Ta83 -5.09 5.87 14.69; Ta84 -2.58 1.49 14.63; C85 -4.08 7.26 16.00; Cl86 -4.21 4.26 16.48; Cl87 -4.14 10.41 16.48; Cl88 -4.14 7.26 17.75; Cl89 -6.94 8.78 16.47"}, "notes_on_the_results": {"doubts": ["θ-TaN has the structure of WC, and isn't the usual hexagonal phase, ε. Barrier films are mostly cubic or amorphous.", "By the path's end, C85–Cl87 and C85–Cl89 parted too. The search didn't ask for that, and the energies include it.", "The program warned of the electronic state or energy of the surface before the step (unconfirmed nonmagnetic state)."]}, "run_times": ["search for the step's paths with the learned potential PET-MAD and D3(BJ) (89 atoms): 519 s on 16 vCPUs (AMD EPYC).", "starts for a second search with the learned potential PET-MAD and D3(BJ) (89 atoms): 351 s on 8 vCPUs (AMD EPYC).", "searches for saddles and their ends with a learned potential, and not DFT (89 atoms): 12 s on one shared H100.", "r²SCAN+rVV10 relaxation, with the learned potential PET-MAD choosing the steps, 3 runs (84 to 89 atoms): 331 to 2,912 s each on 16 vCPUs (AMD EPYC, AMD EPYC 9755, Intel Xeon 6975P-C).", "r²SCAN+rVV10 single point, with a search for lower electronic states, 5 runs (84 to 89 atoms): 4,298 to 12,840 s each on 16 vCPUs (AMD EPYC, AMD EPYC 9755, Intel Xeon).", "r²SCAN+rVV10 relaxation of a molecule in the DFT code, with the learned potential PET-MAD choosing the steps (5 atoms): 13 s on 8 vCPUs (AMD EPYC).", "r²SCAN+rVV10 single point of a molecule in the DFT code, with a search for lower electronic states (5 atoms): 16 s on 8 vCPUs (AMD EPYC).", "r²SCAN+rVV10 search for saddles and their ends in the DFT code, with the learned potential PET-MAD choosing the steps (89 atoms): 8,182 s on 16 vCPUs (Intel Xeon).", "rev-vdW-DF2 single point of a molecule in the DFT code, with a search for lower electronic states (5 atoms): 15 s on 8 vCPUs (AMD EPYC).", "RPBE single point of a molecule in the DFT code, with a search for lower electronic states (5 atoms): 16 s on 8 vCPUs (Intel Xeon).", "rev-vdW-DF2 single point, with a search for lower electronic states, 2 runs (84 to 89 atoms): 504 to 753 s each on 16 vCPUs (AMD EPYC, Intel Xeon).", "RPBE single point, with a search for lower electronic states, 2 runs (84 to 89 atoms): 477 to 921 s each on 16 vCPUs (AMD EPYC, Intel Xeon).", "r²SCAN+rVV10 force constants by finite differences in the DFT code, 2 runs (84 to 89 atoms): 1,446 to 9,577 s each on 16 vCPUs (AMD EPYC, Intel Xeon Platinum 8259CL).", "r²SCAN+rVV10 force constants by finite differences in the DFT code (5 atoms): 65 s on 8 vCPUs (AMD EPYC)."]}